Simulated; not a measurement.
{"formula": "Cs2AgMg2F7", "space_group": "I4/mmm", "property": "effective masses", "method": {"name": "r²SCAN without spin–orbit coupling or phonons, as the bare bands' conductivity masses, averaged over each edge's carriers at 300 K", "program": "The DFT code and BoltzTraP2 26.3.1", "known_error": "We have no test on bands as narrow as its holes', whose masses depend strongly on the functional, and whose real carriers often hop as small polarons, while in our tests the electrons' masses of 12 semiconductors were 8% off HSE06's."}, "notes": ["A carrier's mass is the harmonic mean over directions.", "The distance to the next band is the least at one k-point, among the states within 0.1 eV of the edge.", "Values are capped at 50 mₑ. A heavier mass is only rough, and the interpolation's noise can make it far too light.", "Coordinates of k are in the reciprocal axes of the conventional cell.", "The remaining notes are on the crystal's structure and ground state.", "r²SCAN puts Cu's and Ag's filled d levels too high, so such a compound's gap is typically 1 to 2 eV too narrow, and can close."], "caution": "Some of these results are doubtful; see the notes after them.", "values": {"electron_mass_mₑ": 0.79, "electron_masses_by_direction_mₑ": {"in the ab plane": 0.66, "along c": 1.3}, "electron_density_of_states_mass_mₑ": 0.77, "effective_density_of_conduction_states_at_300_K_per_cm3": 1.7e+19, "conduction_bottom_at": "Γ", "distance_to_the_next_conduction_band_eV": 2.06, "hole_mass_mₑ": 11, "hole_masses_by_direction_mₑ": {"in the ab plane": 7.4, "along c": "over 50"}, "hole_density_of_states_mass_mₑ": 14, "effective_density_of_valence_states_at_300_K_per_cm3": 1.3e+21, "valence_top_at": "zone-boundary point k = (0.5, 0, 0.5)", "distance_to_the_next_valence_band_eV": 0.0}, "structure": {"cell": {"a": 4.065, "c": 22.686}, "sites": [["Cs", "4e", 0, 0, 0.184], ["Ag", "2a", 0, 0, 0], ["Mg", "4e", 0, 0, 0.4155], ["F", "2b", 0, 0, 0.5], ["F", "4e", 0, 0, 0.3279], ["F", "8g", 0, 0.5, 0.0836]], "relaxed_in": "r²SCAN", "starting_structure": "a calculated one from the Alexandria database"}, "ground_state": {"method": "r²SCAN", "program": "dft", "energy_above_hull_meV_per_atom": 30, "magnetic_order": "none"}, "notes_on_the_results": {"notes": ["Holes, whose edge lies at the zone-boundary point k = (0.5, 0, 0.5): 7.44 mₑ in the ab plane and over 2600 along c, with a harmonic mean of 11.1. Their density-of-states mass, with all bands and valleys, is 13.8 mₑ. At the edge's own wavevector, the next band lies 0.07 eV lower. Among the states within 0.1 eV of the edge, that vertical distance falls to zero.", "A check of the slopes at some points suggests that the interpolation makes the holes about 10% too heavy."]}, "run_times": {"this_property": ["r²SCAN single point with band energies (12 atoms, 49 k-points, bands at 40 k-points): 9 s on 4 vCPUs (Intel Xeon).", "r²SCAN single point with band energies, 4 runs (12 atoms, 49 k-points): from 5 s (bands at 130 k-points) to 15 s (bands at 320 k-points) on 16 vCPUs, summing to 44 s.", "BoltzTraP2, band interpolation and Boltzmann transport (12 atoms, 6 bands, 325 irreducible k-points): 6 s on 4 vCPUs (Intel Xeon).", "Together these used 13 vCPU-minutes."]}}